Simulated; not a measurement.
{"formula": "HfTaV4", "space_group": "F-43m", "property": "electric field gradients and quadrupole couplings", "method": {"name": "r²SCAN", "program": "dft", "known_error": "In our tests on 74 crystals, none a known magnet or with a U, 83 quadrupole couplings lay typically 10% from the measured ones, but small ones can be far off, and in four salts with nearly degenerate d orbitals Fe's Mössbauer splittings were mostly 1.6 to 3 times too large."}, "notes": ["The gradients are for atoms at rest. Vzz is the tensor's principal value of largest size. A coupling is the size of eQVzz/h, for the isotope's tabulated quadrupole moment Q (Stone, IAEA, INDC(NDS)-0833, 2021).", "Spin–orbit coupling is left out, which can move the gradients at and beside Hf and Ta. In our tests it moved some heavy elements' by next to nothing, and Bi's in Bi₂Se₃ by over half.", "The gradients are those of the magnetic state, whose order, uneven filling of the orbitals or slight distortion can give a site a gradient or an asymmetry that the structure's symmetry forbids. Where it makes a site's atoms differ, the largest is given. An NQR line leaves out the hyperfine field of that order, which would split it."], "caution": "The crystal's structure or ground state is in some doubt; see the notes after the results.", "structure": {"cell": {"a": 7.2}, "sites": [["Hf", "4a", 0, 0, 0], ["Ta", "4c", 0.25, 0.25, 0.25], ["V", "16e", 0.625, 0.625, 0.625]], "relaxed_in": "r²SCAN", "starting_structure": "a calculated one from the Materials Project"}, "values": {"sites": {"Hf": {"Vzz_1e21_V_per_m2": 0.0}, "Ta": {"Vzz_1e21_V_per_m2": 0.0}, "V": {"Vzz_1e21_V_per_m2": 2.25, "asymmetry": 0.0, "Vzz_axis": "along ⟨111⟩", "isotope": "51V", "quadrupole_coupling_size_MHz": 2.83, "highest_NQR_line_MHz": 0.606}}}, "ground_state": {"method": "r²SCAN", "program": "dft", "energy_above_hull_meV_per_atom": 48, "magnetic_order": "ferromagnetic", "kind_of_order_is_decided_in_this_method": false}, "notes_on_the_results": {"notes": ["Among the atoms of V, Vzz lies along 4 different directions.", "By Löwdin's projections, V's d orbitals hold 4.02 electrons, and dxy + dx²−y² − (dxz + dyz)/2 − dz² is −0.16, with z along the axis of Vzz. These counts move charge from anions to cations, so they compare only between sites with like neighbours, and to about 0.03 electron. A positive imbalance makes Vzz more positive, but uneven p orbitals, which aren't counted, often outweigh it.", "The remaining notes are on the crystal's structure and ground state.", "The magnetic order is undecided, since the lowest states are too close to rank with confidence. DFT often gives a metal weak moments that the real one lacks, so this one's may not be real."]}, "run_times": {"this_property": ["r²SCAN single point with electric field gradients (6 atoms, 16×16×16 k-mesh, spin-polarised): 34 s on 16 vCPUs (AMD EPYC).", "r²SCAN single point with electric field gradients (6 atoms, 2,000 k-points, spin-polarised): 55 s on 4 vCPUs (AMD EPYC).", "r²SCAN single point (6 atoms, 1,024 k-points, spin-polarised): 45 s on 4 vCPUs (AMD EPYC).", "Together these used 16 vCPU-minutes."]}}